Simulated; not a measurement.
{"material": "amorphous SiO₂/largely crystalline HfO₂ with an oxide layer of 50% Mg and 50% W", "family": "dipole layers between amorphous silica and largely crystalline hafnia", "design": {"dopant": "Mg", "codopant": "W", "share": 50}, "added_cations_1e14_per_cm2": {"Mg": 3.63, "W": 3.63}, "method": "Learned potentials made this structure. NEP89 quenched the two films, and PET-MAD relaxed them, and then, with every mass set to 25 u, melted the middle of the stack at 5000 K, held it at 3200 K for 4.5 ps, cooled it to 1400 K in 9 ps and then to 100 K, and relaxed it. r²SCAN at 500 eV (PAW, Γ point, dipole correction) then relaxed it for up to 12 steps, towards 0.12 eV/Å. Atoms tagged 0 stayed where the potentials put them, and those tagged 2 moved as one body. The undoped stacks' and crystalline oxides' values were calculated beforehand in the DFT code, with the same PAW files. A threshold shift is the vacuum step of a blank, which is the same stack with a layer of HfO₂, less this stack's.", "check_against_measurements": "This method missed its check: for six elements, differences between mean shifts were 0.32 V off, where 0.25 was allowed and predicting no change gives 0.44. That supports a large change's direction, and not its size. The other quantities are unchecked. No measured shift was compared for W.", "limits": "There is no silicon channel, gate metal or fixed charge, and the layer was put at the interface by hand. The potentials have no explicit long-range electrostatics. PET-MAD's energies favour large dipoles more than r²SCAN's do, so it probably exaggerates differences between layers. The slab's free faces can set its gap. The melt's height is fixed by an assumed volume for each oxide, which the added thickness mostly repeats.", "note": "This is one small glass. Its step scatters from glass to glass by 0.6 to 1.2 V, depending on the layer, so only the mean of many is a prediction. A state's shares are as the DFT code divides it among the atoms, and another division would give other shares.", "zero_of_the_shifts": "The blank only adds HfO₂ to HfO₂, which should shift nothing, yet its vacuum step lies 0.26 ± 0.05 V from that of the stack with no layer, for an unknown cause. So the zero of these shifts is unsure by about that much, and those from the blank were mostly more negative than the measured ones. This layer's mean shift is negative from the blank and positive from the stack with no layer, so the calculation doesn't show which way it moves a threshold.", "threshold_shift_of_all_cells_V": {"mean": -0.218, "standard_error": 0.084, "cells": 128, "mean_from_the_stack_with_no_layer": 0.047}, "r2SCAN": {"vacuum_step_hafnia_less_silica_eV": -0.924, "slab_gap_eV": 3.061, "highest_filled_state_shares": {"O": 0.95, "Si": 0.0, "Hf": 0.05, "W": 0.0, "Mg": 0.0}, "lowest_empty_state_shares": {"O": 0.39, "Si": 0.01, "Hf": 0.04, "W": 0.56, "Mg": 0.01}, "threshold_shift_V": -0.901, "largest_force_left_eV_per_angstrom": 0.108, "dopants": {"Mg": {"effective_coordination_number": 4.16, "oxygen_bond_angstrom": 2.026, "share_of_its_oxygens_on_Si": 0.17, "share_of_its_oxygens_on_Hf": 0.61}, "W": {"effective_coordination_number": 4.05, "oxygen_bond_angstrom": 1.796, "share_of_its_oxygens_on_Si": 0.22, "share_of_its_oxygens_on_Hf": 0.44}}, "Si_O_Si_bridges": 45, "oxygens_on_one_Si": 6, "O_O_bonds": 0}, "structure_from_the_learned_potentials": {"cell_angstrom": [10.5, 10.5, 29.0], "elements": "O Si O O O O O O Si Si O O O Si O O O Si O O Si O O O Si Si O Si Si Si Si O O O O O O Si Si O Si O Si O O O O O Si Si O O O Si O O O Si O O Si O Si O O Si Si O O O O O Hf O O O Hf O O O O O O O O O Hf O Hf O O O O O O O Hf O O O O O Hf O Hf O O O Hf O Hf Hf Hf O O O Hf O Hf Hf O O O Hf Hf O Hf O Hf O O Hf O O O Hf O Hf Hf Hf O Hf O O O O O O W O W O O O O O Mg O Mg O Mg O O W Mg W O O", "tags": "110000110001111101010001101100011000100010010101110001001001010101101000212111222211222212122122111221111212222212121111211221222122111112122111111111111111111111111111", "positions_angstrom": [[8.138, 2.295, 11.3], [0.707, 1.251, 9.057], [7.84, 9.416, 5.473], [8.157, 5.403, 7.262], [1.144, 0.239, 5.72], [3.814, 4.537, 5.46], [6.763, 8.608, 10.011], [6.739, 0.709, 9.471], [5.002, 1.686, 5.996], [2.759, 5.348, 6.423], [5.724, 2.92, 5.25], [6.376, 4.336, 11.908], [4.362, 9.869, 9.829], [6.433, 2.735, 11.55], [8.412, 6.64, 11.238], [7.888, 8.919, 12.332], [7.448, 3.324, 8.771], [9.638, 5.624, 10.96], [1.737, 1.59, 7.842], [2.94, 10.467, 12.15], [8.158, 5.497, 5.635], [0.932, 2.723, 5.522], [3.029, 6.828, 5.842], [9.401, 5.092, 9.471], [0.634, 8.08, 11.089], [9.995, 9.21, 8.526], [10.022, 8.612, 10.008], [9.723, 2.714, 11.345], [6.322, 9.556, 6.039], [4.019, 7.942, 6.457], [8.679, 4.283, 8.313], [6.0, 6.996, 11.922], [1.88, 4.918, 14.156], [1.177, 5.092, 6.322], [6.14, 9.698, 7.657], [0.122, 8.522, 5.477], [0.134, 8.744, 12.491], [4.744, 5.787, 8.319], [5.435, 4.437, 5.704], [9.903, 0.354, 8.575], [7.268, 7.79, 11.33], [5.652, 0.36, 5.379], [0.051, 3.935, 6.1], [4.004, 5.446, 12.37], [9.838, 3.474, 7.494], [5.163, 5.632, 9.863], [8.956, 8.503, 7.513], [1.752, 0.451, 10.031], [2.907, 9.931, 10.588], [6.281, 2.176, 8.89], [4.578, 7.365, 7.894], [5.369, 8.294, 5.625], [9.338, 4.465, 5.146], [9.233, 8.986, 13.32], [8.583, 6.984, 5.235], [2.973, 9.179, 6.367], [0.026, 2.449, 9.938], [1.333, 9.26, 6.324], [5.412, 1.902, 7.541], [2.702, 2.489, 13.245], [9.041, 8.372, 5.891], [1.424, 0.529, 14.653], [1.845, 1.586, 6.222], [9.09, 10.414, 13.938], [5.596, 4.886, 7.266], [5.368, 5.555, 11.499], [5.946, 9.803, 9.262], [3.397, 1.702, 5.813], [2.156, 8.482, 10.684], [3.217, 5.222, 8.006], [0.969, 8.95, 7.88], [6.674, 5.241, 5.005], [6.508, 7.787, 23.568], [4.846, 6.86, 18.031], [10.464, 6.048, 23.942], [1.467, 4.482, 18.144], [0.312, 0.861, 19.83], [9.359, 2.527, 20.35], [2.406, 9.544, 23.989], [5.211, 9.536, 23.938], [2.725, 4.289, 22.165], [0.005, 4.3, 21.978], [7.16, 8.134, 19.043], [9.437, 1.003, 18.272], [2.407, 6.039, 23.983], [7.98, 0.79, 22.177], [6.506, 0.787, 23.565], [7.652, 9.541, 23.995], [0.248, 4.368, 19.854], [0.011, 0.791, 21.981], [6.965, 0.461, 18.809], [10.457, 2.552, 23.932], [2.73, 0.789, 22.174], [9.109, 7.752, 14.418], [5.261, 7.781, 21.98], [7.983, 7.794, 22.184], [0.553, 7.874, 19.868], [1.394, 2.619, 19.916], [5.998, 1.571, 12.511], [5.254, 4.286, 21.972], [2.4, 2.543, 23.984], [4.438, 9.476, 20.147], [5.309, 0.913, 19.851], [8.122, 2.498, 13.885], [2.804, 2.546, 18.395], [0.013, 7.805, 21.989], [9.232, 4.313, 18.469], [7.977, 4.295, 22.172], [3.845, 6.038, 22.455], [7.648, 2.541, 23.983], [9.095, 6.044, 22.468], [1.257, 4.293, 23.562], [1.339, 4.491, 16.057], [5.26, 0.783, 21.977], [6.612, 5.981, 20.286], [5.21, 6.032, 23.934], [5.38, 7.617, 19.824], [1.42, 6.057, 20.026], [2.908, 6.082, 18.385], [8.054, 6.079, 18.902], [5.206, 2.539, 23.931], [9.4, 9.571, 20.213], [0.508, 6.472, 11.13], [1.263, 7.794, 23.572], [1.257, 0.793, 23.566], [4.04, 6.03, 20.305], [3.846, 9.54, 22.46], [7.653, 6.037, 23.993], [9.09, 2.544, 22.458], [10.44, 6.153, 16.177], [10.462, 9.552, 23.952], [3.841, 2.54, 22.454], [4.072, 2.572, 20.323], [4.061, 0.926, 18.324], [9.173, 9.258, 16.58], [8.41, 9.64, 18.488], [6.563, 2.632, 20.032], [6.503, 4.288, 23.56], [8.06, 2.569, 18.725], [9.099, 9.544, 22.472], [2.731, 7.792, 22.177], [5.383, 4.319, 19.832], [10.2, 3.06, 15.789], [9.393, 6.048, 20.39], [6.763, 4.52, 18.232], [4.983, 5.396, 15.0], [2.129, 7.95, 18.457], [4.078, 4.195, 18.284], [3.476, 5.858, 14.163], [7.538, 2.264, 16.705], [8.39, 3.195, 15.442], [1.43, 9.681, 20.204], [0.119, 1.768, 12.366], [5.495, 2.736, 10.182], [9.653, 7.562, 18.293], [3.264, 7.549, 14.103], [5.824, 5.526, 16.728], [2.791, 5.848, 16.329], [2.803, 9.811, 18.743], [7.716, 4.787, 15.384], [0.813, 1.326, 16.37], [2.252, 2.738, 16.436], [9.8, 4.264, 11.836], [1.75, 1.116, 13.035], [7.683, 0.81, 12.988], [9.213, 7.449, 16.248], [1.515, 0.765, 18.112], [7.656, 6.791, 16.81]]}, "structure_after_r2SCAN": {"cell_angstrom": [10.5, 10.5, 29.0], "elements": "O Si O O O O O O Si Si O O O Si O O O Si O O Si O O O Si Si O Si Si Si Si O O O O O O Si Si O Si O Si O O O O O Si Si O O O Si O O O Si O O Si O Si O O Si Si O O O O O Hf O O O Hf O O O O O O O O O Hf O Hf O O O O O O O Hf O O O O O Hf O Hf O O O Hf O Hf Hf Hf O O O Hf O Hf Hf O O O Hf Hf O Hf O Hf O O Hf O O O Hf O Hf Hf Hf O Hf O O O O O O W O W O O O O O Mg O Mg O Mg O O W Mg W O O", "tags": "110000110001111101010001101100011000100010010101110001001001010101101000212111222211222212122122111221111212222212121111211221222122111112122111111111111111111111111111", "positions_angstrom": [[8.165, 2.365, 11.341], [0.707, 1.254, 9.061], [7.84, 9.416, 5.473], [8.157, 5.403, 7.262], [1.144, 0.239, 5.72], [3.814, 4.537, 5.46], [6.844, 8.659, 9.992], [6.772, 0.728, 9.456], [5.002, 1.686, 5.996], [2.759, 5.348, 6.423], [5.724, 2.92, 5.25], [6.464, 4.45, 11.828], [4.397, 9.913, 9.859], [6.474, 2.841, 11.57], [8.431, 6.643, 11.17], [7.979, 8.89, 12.349], [7.448, 3.324, 8.771], [9.681, 5.66, 10.929], [1.737, 1.59, 7.842], [2.97, 10.578, 12.165], [8.158, 5.497, 5.635], [0.932, 2.723, 5.522], [3.029, 6.828, 5.842], [9.436, 5.092, 9.449], [0.674, 8.139, 11.091], [9.995, 9.21, 8.526], [10.044, 8.622, 10.004], [9.756, 2.76, 11.344], [6.322, 9.556, 6.039], [4.019, 7.942, 6.457], [8.679, 4.283, 8.313], [6.039, 7.098, 11.875], [2.235, 5.208, 14.281], [1.177, 5.092, 6.322], [6.14, 9.698, 7.657], [0.122, 8.522, 5.477], [0.202, 8.878, 12.458], [4.744, 5.787, 8.319], [5.435, 4.437, 5.704], [9.903, 0.354, 8.575], [7.343, 7.833, 11.312], [5.652, 0.36, 5.379], [0.051, 3.935, 6.1], [4.153, 5.563, 12.507], [9.838, 3.474, 7.494], [5.133, 5.658, 9.872], [8.956, 8.503, 7.513], [1.762, 0.469, 10.03], [2.934, 9.989, 10.622], [6.28, 2.183, 8.899], [4.578, 7.365, 7.894], [5.369, 8.294, 5.625], [9.338, 4.465, 5.146], [9.303, 9.129, 13.288], [8.583, 6.984, 5.235], [2.973, 9.179, 6.367], [0.018, 2.456, 9.922], [1.333, 9.26, 6.324], [5.412, 1.902, 7.541], [2.727, 2.692, 13.108], [9.041, 8.372, 5.891], [1.542, 0.841, 14.73], [1.845, 1.586, 6.222], [9.132, 10.564, 13.872], [5.596, 4.886, 7.266], [5.409, 5.648, 11.507], [5.975, 9.824, 9.268], [3.397, 1.702, 5.813], [2.202, 8.533, 10.704], [3.217, 5.222, 8.006], [0.969, 8.95, 7.88], [6.674, 5.241, 5.005], [7.055, 8.229, 23.629], [5.339, 7.303, 18.085], [11.012, 6.49, 24.002], [1.974, 4.918, 18.224], [0.849, 1.272, 19.896], [9.886, 2.937, 20.398], [2.954, 9.986, 24.05], [5.758, 9.978, 23.999], [3.272, 4.731, 22.226], [0.553, 4.742, 22.039], [7.667, 8.59, 19.108], [10.003, 1.438, 18.259], [2.954, 6.48, 24.043], [8.528, 1.232, 22.238], [7.054, 1.229, 23.626], [8.2, 9.983, 24.055], [0.774, 4.802, 19.921], [0.559, 1.233, 22.042], [7.525, 0.909, 18.908], [11.004, 2.994, 23.993], [3.278, 1.231, 22.234], [9.345, 7.983, 14.482], [5.809, 8.223, 22.04], [8.531, 8.236, 22.244], [1.065, 8.3, 19.928], [1.919, 3.043, 19.97], [6.049, 1.799, 12.663], [5.801, 4.728, 22.033], [2.948, 2.985, 24.044], [4.964, 9.919, 20.206], [5.843, 1.362, 19.912], [8.389, 2.786, 13.958], [3.314, 2.96, 18.442], [0.561, 8.247, 22.05], [9.754, 4.746, 18.542], [8.525, 4.737, 22.232], [4.392, 6.48, 22.516], [8.195, 2.982, 24.044], [9.643, 6.486, 22.528], [1.804, 4.735, 23.622], [1.707, 4.863, 16.156], [5.807, 1.225, 22.038], [7.128, 6.427, 20.351], [5.757, 6.474, 23.994], [5.897, 8.06, 19.877], [1.953, 6.492, 20.098], [3.407, 6.508, 18.445], [8.561, 6.515, 18.98], [5.753, 2.981, 23.991], [9.929, 10.02, 20.251], [0.533, 6.53, 11.13], [1.81, 8.236, 23.632], [1.805, 1.235, 23.627], [4.561, 6.463, 20.354], [4.394, 9.982, 22.521], [8.2, 6.479, 24.053], [9.638, 2.986, 22.519], [10.887, 6.575, 16.252], [11.01, 9.994, 24.013], [4.388, 2.982, 22.514], [4.603, 3.016, 20.379], [4.614, 1.376, 18.375], [9.58, 9.663, 16.572], [8.934, 10.075, 18.53], [7.091, 3.08, 20.088], [7.05, 4.73, 23.621], [8.584, 3.004, 18.79], [9.647, 9.986, 22.533], [3.279, 8.234, 22.237], [5.892, 4.756, 19.882], [10.583, 3.456, 15.795], [9.934, 6.502, 20.441], [7.273, 4.961, 18.301], [5.426, 5.915, 15.036], [2.628, 8.372, 18.506], [4.586, 4.623, 18.322], [3.816, 6.209, 14.306], [7.97, 2.699, 16.791], [8.776, 3.57, 15.461], [1.962, 10.09, 20.291], [0.175, 1.824, 12.35], [5.52, 2.73, 10.213], [10.142, 8.027, 18.336], [3.549, 7.875, 14.06], [6.314, 5.973, 16.772], [3.23, 6.214, 16.351], [3.341, 10.218, 18.82], [8.155, 5.182, 15.394], [1.177, 1.693, 16.528], [2.624, 3.108, 16.526], [9.865, 4.312, 11.814], [1.817, 1.278, 13.051], [7.73, 1.122, 13.206], [9.634, 7.846, 16.301], [2.062, 1.146, 18.211], [8.1, 7.176, 16.906]]}, "run_times": ["melt and quench of 2 cells with the learned potential PET-MAD, 64 runs (168 atoms): 2,163 to 6,279 s each on 4 vCPUs (AMD EPYC, Intel Xeon).", "r²SCAN relaxation, 128 runs (168 atoms): 108 to 1,215 s each on 16 vCPUs (AMD EPYC, Intel Xeon).", "HSE06 single point, 4 runs (168 atoms): 489 to 774 s each on 16 vCPUs (AMD EPYC)."]}